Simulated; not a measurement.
{"formula": "DyTiGe", "space_group": "P4/nmm", "property": "phonon-limited electrical resistivity", "method": {"name": "An attempt at harmonic phonons and their coupling to the electrons by linear response in r²SCAN, without spin–orbit coupling, and then at the Boltzmann equation, whose result our own script scales to the converged plasma energy", "program": "our DFT code", "known_error": "In our tests it gave 0.35 to 1.6 times the measured resistivities of 37 compounds, and typically 0.85 times, but no crystal in those tests has 4f moments."}, "notes": ["Spin fluctuations are left out, and if they are strong here they would add to the resistivity. The 4f moments of Dy, which would scatter the carriers too, are left out.", "The remaining notes are on the crystal's structure and ground state.", "Dy is calculated as trivalent, with its 4f electrons held in the core, so their moment and levels are left out. Its PAW file is pslibrary's, regenerated with an added f projector that was set by agreement with VASP.", "r²SCAN can give a metal moments that are too large, or that the real one lacks, and can choose the wrong order."], "caution": "Some of these results are doubtful; see the notes after them.", "structure": {"origin_choice": 2, "cell": {"a": 4.033, "c": 7.716}, "sites": [["Dy", "2c", 0.25, 0.25, 0.348], ["Ti", "2a", 0.75, 0.25, 0], ["Ge", "2c", 0.25, 0.25, 0.7577]], "relaxed_in": "r²SCAN", "starting_structure": "a measured one from the Crystallography Open Database"}, "values": {"resistivity_300K_microohm_cm": null}, "ground_state": {"method": "r²SCAN", "program": "our DFT code", "energy_above_hull_meV_per_atom": 0, "magnetic_order_without_4f_moments": "ferromagnetic"}, "notes_on_the_results": {"notes": ["No value is given. The ground state has moments, which a run in PBEsol didn't keep, and this calculation is of the crystal without them.", "The run's numbers follow all the same. They may be far off.", "Our DFT code relaxed the crystal again in r²SCAN, where its volume is 0.4% smaller. Linear response gave its harmonic phonons and their coupling to the electrons, on a mesh that stands for a supercell 11 Å wide. The electrons' smearing of 0.4 eV, with which the phonons were calculated, can hide a weak charge-density wave. For the sums over the Fermi surface, the phonons and their coupling were interpolated onto a much denser mesh.", "By the Boltzmann equation, phonons give a perfect crystal 61.1 μΩ cm at 300 K, as the inverse of its mean conductivity. It is 49.9 in the plane of a and b, and 111 along c.", "Carriers, in r²SCAN: a plasma energy of 2.55 eV, 0.76 states per eV per atom at the Fermi level, and a root mean square speed of 0.26 × 10⁶ m/s. The plasma energy is a root mean square over directions. It is 2.81 in the plane of a and b, and 1.92 along c.", "Scattering: λ = 0.32, and λ_tr = 0.35 with each collision counted by how much it turns the current. Half of λ_tr comes from phonons under 17.5 meV. The lifetime, by Drude's formula, is 12.3 fs.", "In μΩ cm, the resistivity is 1207 λ_tr over the square of the plasma energy in eV, times 0.95 for how fully 300 K excites the phonons, and times 1.00 for the rest: the current favours the states that scatter least, and the bands change within kT of the Fermi level. With only the temperature and the phonons' excitation changed, as in Ziman's formula, it rises by 0.366% per K at 300 K, and falls to 9.09 μΩ cm at 77 K, where that formula errs high. Half of the resistivity at 77 K comes from phonons under 13.1 meV.", "The mean free path, weighted by the current, is 3.57 nm. A square wire 8 nm wide along a, the best of three directions at right angles, would have 64.1 μΩ cm, if its walls scatter every electron diffusely. Wires in other directions may differ: in our two tests on cubic metals, they gave up to 7% more in NiAl, and about twice as much in ReO₃.", "By Drude's formula, the resistivity is scaled from the plasma energy on the Fermi surface's mesh to the converged one. The mean free path isn't scaled, and its change with the mesh isn't given. With an eighth of the points on the mesh for the Fermi surface, the resistivity comes out within 1%, and the wire's differs by 1%. The full mesh's density of states is within 3% of the converged one. The phonons' own mesh wasn't refined. At q = (0, 0, 0.5), q = (0.5, 0, 0.5) and q = (0.5, 0.5, 0.5) in the reciprocal axes of the cell that is given, where a distortion would double the primitive cell, the phonons are merely interpolated, so an instability there could be missed.", "The remaining notes are on the crystal's structure and ground state.", "Learned potentials relaxed some other structures of this formula and put them higher, and DFT didn't calculate them, so one may still be lower.", "A non-collinear magnetic order, of which none was calculated, is likely to be lower."]}, "run_times": {"this_property": ["Our DFT code, r²SCAN single point, 2 runs (6 atoms): 5 s (64 k-points) and 15 s (720 k-points) on 4 vCPUs (Intel Xeon).", "Our DFT code, r²SCAN relaxation (6 atoms, 294 k-points, 5 steps): 15 s on 4 vCPUs (Intel Xeon).", "Our DFT code, r²SCAN DFPT electron–phonon coupling with its ground state, Boltzmann resistivity and Eliashberg equations (6 atoms, 216 k-points, 8-point q-mesh, 4,096-point fine k- and q-mesh): 34 min on 16 vCPUs (Intel Xeon).", "Together these used 9.2 vCPU-hours."]}}